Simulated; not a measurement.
{"formula": "Ca6Sb3O2", "space_group": "I4/mmm", "property": "magnetic ground state among collinear orders", "method": {"name": "r²SCAN+rVV10", "program": "dft", "known_error": "On metals with no moment on V to Ni or in an f shell in our tests, it told rightly whether a magnet has a net moment or is an antiferromagnet in 4 of 7, gave moments to 7 of 18 that have no magnetic order, and made weak magnets' moments several times too large. Its competing phases and elements may have used any of our builds. Put on one zero, their energies agreed within 0.13 meV per atom in nine of ten, but about one magnetic run in fifty ended in another state."}, "notes": ["The values leave out spin–orbit coupling."], "values": {"magnetic_order": "none", "kind_of_order_is_decided_in_this_method": true, "net_moment_μB_per_formula_unit": 0.0}, "structure": {"cell": {"a": 4.676, "c": 25.072}, "sites": [["Ca", "4e", 0, 0, 0.3073], ["Ca", "8g", 0, 0.5, 0.0858], ["Sb", "2a", 0, 0, 0], ["Sb", "4e", 0, 0, 0.1789], ["O", "4e", 0, 0, 0.398]], "relaxed_in": "r²SCAN+rVV10", "starting_structure": "a calculated one from the Alexandria database"}, "ground_state": {"method": "r²SCAN+rVV10", "program": "dft", "energy_above_hull_meV_per_atom": 85}, "notes_on_the_results": {"notes": ["No lower state came from starting with parallel or opposed spins."]}}